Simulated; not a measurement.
{"property": "binding of a point defect to a dislocation", "host": "AlAs", "host_structure": "zinc-blende", "dislocation": "30° Shockley partial", "burgers_vector": "1/6⟨112⟩, 2.32 Å long", "line": "⟨110⟩", "glide_plane": "{111}", "core": "Al core", "form": "glide set, with its core atoms paired along the line", "defect": "P in place of As", "series": ["Substitutes for As, and its vacancy, at the 30° Shockley partial (Al core) in AlAs, by defect", "P in place of As at the dislocations of AlAs, by dislocation"], "definition": "The defect's energy in the perfect crystal less that at its best place found at the core, each over the same cell without it, so that a positive value means attraction. The defect is defined by the atoms added and removed, and may take any shape. The main value has the Fermi level at the middle of each method's own gap, and on each side the charge that HSE06 makes stable there, among those found. The cores' own bands keep their filling.", "cell": "A periodic cell of 576 atoms, 16.1 Å long along the line, has two straight dislocations of opposite sign, joined by a ribbon of intrinsic stacking fault. Each lies 19 Å from the nearest other, and the cell was strained to cancel its mean stress, except along the line. The two cores are chemically unlike, and can carry opposite charges, which shifts each one's electrostatic potential. One dislocation takes the defect.", "method": "Plane-wave PAW DFT in our DFT code, at 0 K, with no vibrations or spin–orbit coupling. Every run has a cutoff of 330 eV (the middle of its fade, and below the program's default for many elements), with our DFT code's larger frozen core for As, and Gaussian smearing of 0.01 eV. r²SCAN relaxed the structures, at its own lattice. The values in HSE06 and a dielectric-dependent r²SCAN hybrid (12.1% exact exchange, which is 1/ε∞ in r²SCAN) are single points on those. Each supercell's energy follows our DFT code's search for lower electronic states, magnetic ones included. The reference is a perfect supercell of 576 atoms with the same length along the line. Forces are under 0.02 eV/Å, at the k-point (¼, ¼, ¼). Charged cells have Kumagai and Oba's correction, with r²SCAN's static permittivity (a mean of 10.3), and the two cells are aligned by the potential at the atoms farthest from the cores. A charge counts only where our own test finds its carriers bound to the defect, and not spread through the cell or along a core. A carrier that only a hybrid's own relaxation would trap is missed.", "search": "At the core the learned potential PET-MAD made 68 relaxations, from unlike sites and from random leaps. At each charge of the main search another learned potential relaxed 48 starts. DFT relaxed 27 structures: the lowest of those and some sites picked for their strain or bonding, and at other charges its own lowest and some with a bond opened. The perfect crystal was searched likewise, with 3 in DFT.", "known_errors": "This kind of calculation missed its small check against measurements. In Si, r²SCAN binds neutral O 44% and neutral B 90% more strongly than measured, and neutral Au 53% more weakly, though measurements average over sites. A weaker check of sites, mostly against images of nitride alloys, passed with 9 of 10: in eight cases in GaN, AlN and diamond (four from one experiment) r²SCAN puts the solute on the observed side of the core, as its size alone would, and in GaN it picks the dislocation that gathers more Al, but not the one that gathers more Mg. Binding energies in other hosts, and the charge levels, are unchecked. In 15 repeats, a cell with 1.8 times the atoms changed r²SCAN's binding by 0.025 eV (3%) on average, and by up to 0.08 eV (20%) for a charged dopant in GaAs. In 5, a longer line changed it by 0.016 eV (1%) on average. In 29 random cases, two searches from different seeds, one twice as wide and neither with exchanges of atoms, gave main values within 0.05 eV in 25. For a vacancy and an interstitial in SiC they differed by 0.6 and 0.7 eV (19 and 66%). In 6 cases the energy at some charge differed by over 0.1 eV, so the other charges and the levels are less sure. On 67 bindings in 14 semiconductors, r²SCAN in VASP differed by 0.024 eV (2%) on average, and at most by 0.18 eV (43%), for Cu in InP. That leaves out five in which VASP ended in another spin state, and those in which it gave no value. In 58 tests of r²SCAN, PBEsol and RPBE on small cells, these settings gave forces within 0.5% of those at 600 eV with the default cores.", "charge": {"at_the_core": 0, "in_the_perfect_crystal": 0}, "binding_energy_eV": {"r²SCAN": 0.09, "HSE06": 0.09, "dielectric-dependent r²SCAN hybrid": 0.09}, "agreement": "All find attraction. They span 0.00 eV, or 0% of their mean size.", "by_charge": {"+3": {"r²SCAN at the core": "4 Al at 2.35–2.40 Å, 1.0 μB, but not stable while the clean core is neutral, so the core itself may hold these carriers", "r²SCAN in the perfect crystal": "not calculated"}, "+2": {"r²SCAN at the core": "4 Al at 2.36–2.39 Å, 0.0 μB, but not stable while the clean core is neutral, so the core itself may hold these carriers", "r²SCAN in the perfect crystal": "leaves holes in a band"}, "+1": {"r²SCAN at the core": "4 Al at 2.35–2.38 Å, 1.0 μB, but not stable while the clean core is neutral, so the core itself may hold these carriers", "r²SCAN in the perfect crystal": "not calculated"}, "0": {"r²SCAN at the core": "4 Al at 2.34–2.38 Å, 0.0 μB", "r²SCAN in the perfect crystal": "4 Al at 2.40 Å, 0.0 μB", "binding_eV": {"r²SCAN": 0.09, "HSE06": 0.09}}, "−2": {"r²SCAN at the core": "changes the other dislocation's bonds, probably by passing carriers to it", "r²SCAN in the perfect crystal": "leaves electrons in a band"}}, "charge_levels": {"about": "Transitions between the charges that count, in eV above the perfect crystal's valence edge, so with no shallow, hydrogen-like ones. HSE06 has only the charges that r²SCAN makes stable, or nearly so, in or near its gap, at the core or in the crystal. The core's are given only within the window in which the clean core stays neutral, as judged by the clean array's bands and by opening a bond to trap two carriers.", "r²SCAN": {"crystal's_gap": 1.81, "in_the_perfect_crystal": "none found", "window": [0.69, 1.4], "at_the_core": "none found", "binding_eV_with_the_Fermi_level_at_the_window's_ends": [0.1, 0.09]}, "HSE06": {"crystal's_gap": 2.09, "in_the_perfect_crystal": "none found", "window": [0.86, 1.83], "at_the_core": "none found", "binding_eV_with_the_Fermi_level_at_the_window's_ends": [0.1, 0.09]}}, "by_place": {"about": "r²SCAN's binding at each unlike place that it relaxed, with the charge 0 there and in the perfect crystal.", "columns": ["x from the core's middle (Å)", "y", "the clean site's volume (% over the crystal's)", "nearest atoms", "binding (eV)"], "rows": [[0.1, 3.0, -1.0, "4 Al at 2.34–2.38 Å", 0.09], [0.1, 2.9, -0.2, "4 Al at 2.35–2.39 Å", 0.08], [-1.0, 6.2, -2.2, "4 Al at 2.37–2.39 Å", 0.06], [2.3, -0.5, 0.3, "4 Al at 2.37–2.40 Å", 0.03], [8.8, -10.4, 0.0, "4 Al at 2.39–2.40 Å", 0.0, "between the dislocations"], [2.1, -0.4, 8.7, "4 Al at 2.39–2.43 Å", -0.06], [-0.4, -3.7, 4.3, "4 Al at 2.37–2.49 Å", -0.11]]}, "structures_in_r²SCAN": {"about": "Of the main states. Atoms are given in Å from the guest, with z along the line, and at the core y normal to {111}. The crystal's nearest neighbours are 2.46 Å apart. A Löwdin charge depends on its basis, and suits only a comparison of the two places.", "clean_core": {"period_ang": 8.03, "in_8.03_ang_of_line": {"rings_of_3_4_5_or_7_atoms": {"5": 3}, "atoms_without_their_four_usual_neighbours": {"Al bonded to 1 Al and 3 As": 2}}, "shortest_and_longest_bonds_ang": {"Al–As": [2.41, 2.56], "Al–Al": [2.59, 2.59]}, "least_and_greatest_bond_angle_deg": [87, 128]}, "at_the_core": {"ang_from_the_core's_middle": 3.0, "side": "the extra half-plane's (compressed)", "clean_site's_Voronoi_volume_percent_over_the_crystal's": -1.0, "clean_site's_neighbours": {"Al": 4}, "electron's_potential_energy_at_the_clean_site_over_the_far_atoms'_eV": 0.4, "nearest_atoms": "4 Al at 2.34–2.38 Å", "ang_off_its_site": 0.01, "host_atoms_that_moved_over_0.3_bonds": 0, "Lowdin_charge_e": -0.35, "moment_added_to_the_cell_muB": 0.0, "atoms": ["P 0.00 0.00 0.00", "Al -1.08 0.71 -1.95", "Al 2.25 0.70 -0.16", "Al -0.02 -2.29 0.64", "Al -1.07 0.78 1.99", "As -3.37 -0.15 -1.84", "As 3.41 -0.17 1.79", "As -1.12 3.17 -2.00", "As 2.34 3.16 -0.13", "As 1.96 -3.39 -0.42", "As -1.13 3.21 2.01", "As -3.33 -0.17 2.17", "Al 0.05 -2.34 3.23", "As 0.04 -0.03 -4.00", "As 0.04 -0.02 4.00", "As 3.41 -0.13 -2.19", "As -2.14 -3.44 0.27"]}, "in_the_perfect_crystal": {"nearest_atoms": "4 Al at 2.40 Å", "ang_off_its_site": 0.0, "host_atoms_that_moved_over_0.3_bonds": 0, "Lowdin_charge_e": -0.35, "moment_added_to_the_cell_muB": 0.0, "relaxation_volume_from_the_cell's_pressure_ang3": -5.0, "atoms": ["P 0.00 0.00 0.00", "Al 0.00 -2.40 0.00", "Al 2.26 0.80 0.00", "Al -1.13 0.80 -1.96", "Al -1.13 0.80 1.96", "As -1.15 3.26 -2.00", "As -1.15 3.26 2.00", "As 1.15 -3.26 2.00", "As 2.31 3.26 0.00", "As -3.46 0.00 -2.00", "As 3.46 0.00 2.00", "As -3.46 0.00 2.00", "As 3.46 0.00 -2.00", "As 1.15 -3.26 -2.00", "As -2.31 -3.26 0.00", "As 0.00 0.00 4.00", "As 0.00 0.00 -4.00"]}}, "run_times": ["r²SCAN relaxation of the host alone in the dipole's cell, with a search for lower electronic states, in our DFT code (576 atoms): 28 s on one H100.", "a search of a defect's sites and shapes, with the learned potential PET-MAD, 2 runs (576 atoms): 254 to 284 s each on 16 vCPUs (Intel Xeon).", "r²SCAN relaxation of the defect in the dipole's cell, with a search for lower electronic states, in our DFT code, 27 runs (576 atoms): 28 to 137 s each on one H100.", "relaxations with a learned potential, and not DFT, 8 runs (576 atoms): 2 to 12 s each on one shared H100.", "r²SCAN relaxation of the host after the guest has left, in the dipole's cell, with a search for lower electronic states, in our DFT code, 2 runs (576 atoms): 42 to 48 s each on one H100.", "HSE06 single point of the defect in the dipole's cell, with a search for lower electronic states, in our DFT code, 4 runs (576 atoms): 48 to 57 s each on one H100.", "HSE06 single point of the host alone in the dipole's cell, with a search for lower electronic states, in our DFT code (576 atoms): 48 s on one H100.", "r²SCAN relaxation of carriers that the clean core traps, in the dipole's cell, with a search for lower electronic states, in our DFT code, 2 runs (576 atoms): 27 to 141 s each on one H100.", "HSE06 single point of carriers that the clean core traps, in the dipole's cell, with a search for lower electronic states, in our DFT code (576 atoms): 49 s on one H100.", "dielectric-dependent r²SCAN hybrid single point of the defect in the dipole's cell, with a search for lower electronic states, in our DFT code (576 atoms): 69 s on one H100.", "dielectric-dependent r²SCAN hybrid single point of the host alone in the dipole's cell, with a search for lower electronic states, in our DFT code (576 atoms): 67 s on one H100.", "r²SCAN relaxation of the host alone in the perfect supercell, with a search for lower electronic states, in our DFT code (576 atoms): 24 s on one H100.", "r²SCAN relaxation of the defect in the perfect supercell, with a search for lower electronic states, in our DFT code, 3 runs (576 atoms): 25 to 36 s each on one H100.", "HSE06 single point of the defect in the perfect supercell, with a search for lower electronic states, in our DFT code (576 atoms): 51 s on one H100.", "HSE06 single point of the host alone in the perfect supercell, with a search for lower electronic states, in our DFT code (576 atoms): 50 s on one H100.", "dielectric-dependent r²SCAN hybrid single point of the defect in the perfect supercell, with a search for lower electronic states, in our DFT code (576 atoms): 70 s on one H100.", "dielectric-dependent r²SCAN hybrid single point of the host alone in the perfect supercell, with a search for lower electronic states, in our DFT code (576 atoms): 72 s on one H100."]}